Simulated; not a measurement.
{"formula": "Si", "space_group": "Fd-3m", "property": "the electronic and static permittivities, Born charges and optical vibrations at Γ", "method": {"name": "the dielectric response, starting from the crystal as relaxed in BLYP", "program": "our DFT code", "run_in": "BLYP", "as_run": ["Our DFT code calculated the response to a field and the vibrations at Γ by perturbation theory in BLYP, for the relaxed crystal. The k-mesh may be coarse for the vibrations. It wasn't refined further, since a small error in their forces would change the static permittivity by under 4%."], "by_quantity": ["birefringence: BLYP, of the electrons alone, at long wavelengths; in size", "refractive index: BLYP, of the electrons alone, at long wavelengths"], "in_general": "Perturbation theory gives the electronic permittivity and, except in most magnets, the Born charges. Where it can't take the ground state's functional, another stands in. Harmonic vibrations give the ions' part. Against measurements, r²SCAN's electronic permittivity was typically 5% off (HSE06's 2%), at worst 31% high or 66% low, and the top frequency 3%. Across 120 crystals, r²SCAN's static permittivity was typically 4% off below 20, and 21% above. Our DFT code gives the electrons' response and force constants. A repeat uses VASP. Our own scripts take slopes where runs give only forces or Berry phases, impose symmetry and sum rules, find the modes, and apply Gonze and Lee's formulas."}, "notes": ["Our DFT code calculated the response to a field and the vibrations at Γ by perturbation theory in BLYP, for the relaxed crystal. The k-mesh may be coarse for the vibrations. It wasn't refined further, since a small error in their forces would change the static permittivity by under 4%.", "The Born charges are zero by symmetry."], "structure": {"origin_choice": 2, "cell": {"a": 5.533}, "sites": [["Si", "8a", 0.125, 0.125, 0.125]], "relaxed_in": "BLYP", "starting_structure": "a measured one from the Crystallography Open Database"}, "values": {"electronic_permittivity": 12.59, "static_permittivity": 12.6, "refractive_index": 3.548, "birefringence": 0, "lowest_optical_vibration_at_Γ_in_cm⁻¹": 490, "highest_vibration_at_Γ_without_the_longitudinal_shift_in_cm⁻¹": 490, "highest_vibration_at_Γ_with_the_longitudinal_shift_in_cm⁻¹": 490}, "notes_on_the_results": {"notes": ["Electronic permittivity ε∞, with the ions held: 12.59. Well below the gap and above the vibrations, the mean gives a refractive index of 3.548.", "No vibration is polar, so the static permittivity is the same.", "Optical vibrations at Γ in cm⁻¹: 490 (×3)."]}, "run_times": {"this_calculation": ["Our DFT code, BLYP DFPT Γ-point phonons, permittivity and Born charges with their ground state (2 atoms, 7×7×7 k-mesh, 8×8×8 k-mesh for the field's response in a reduced basis): 4 s on 4 vCPUs (Intel Xeon)."]}}